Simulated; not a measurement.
{"fragment": "H", "formula": "H", "covered_by": "acac*, 4 in the cell, or 2.4 a nm²", "abbreviations": {"acac": "acetylacetonate, C5H7O2"}, "face": "NiAl(110)", "about": "Part of a network of reactions for the thermal atomic layer deposition of NiAl on itself. The slab was cut from the crystal at rev-vdW-DF2's lattice (a = 2.881 Å), and is 6.2 Å thick, with its lowest 50% of atoms held and Al and Ni outermost. In rev-vdW-DF2 it had the lowest surface energy of 8 endings of 5 low-index faces that aren't polar, each in its smallest cell, at chemical potentials midway between those of the film's equilibria with its two neighbouring solids. In rev-vdW-DF2's tests of this slab with Cl, CO and an adatom, a finer k-mesh than the energies' moved an energy of adsorption by up to 0.02 eV (1.2%), a wider cell (where the site was the same) by 0.01 eV (1.1%), and more held layers by 0.04 eV (2.9%), where the percentages are of those energies' mean size.", "method": "Plane-wave PAW DFT in our DFT code. rev-vdW-DF2 made the structures and vibrations, from starts that learned potentials proposed, and r²SCAN+rVV10, optB88-vdW and RPBE are single points on those structures. optB88-vdW is close kin to rev-vdW-DF2, so their agreement shows little. RPBE has no dispersion, so it binds large fragments too weakly, to the slab and to each other. A star marks what is adsorbed. Energies are electronic, with no zero-point energy unless they say so. PET-MAD ran with D3 dispersion. The slab is Al56Ni56, with its lowest 56 atoms held, in a cell of 1.64 nm² by 25 Å, with a dipole correction. Its k-mesh is 2×2 shifted for structures and 3×3 for energies, which are extrapolated from a Gaussian smearing of 0.2 eV. Each energy had a search for lower electronic states. rev-vdW-DF2's also tested for a magnet, and the other methods have spin only where it found one. In a bond or a structure the slab's atoms are marked (s) and the layer's (l), and z is from the slab's highest atom under the layer alone. Atoms count as bonded within 1.22 times the sum of their covalent radii plus 0.1 Å, and hollows of different stacking aren't told apart. Wavenumbers are with the slab held still, so by the reduced mass the stretch of a bond to one of its atoms is too low, by up to about half where that atom is much the lighter. The layer is held still too, so the stretch of a heavy atom's bond to one of its light atoms can be several times too low. The layer's copies are spectators, and whatever the equation names is added to them. Every structure has that same count, which stay whole on the slab but are arranged anew, and its energy is taken against the layer alone, as its own search arranged it, which needn't be the lowest way. What is added can squeeze the spectators into the rest of a small cell, which can cost more than on a wide face at this coverage. Only a metal atom that is added, bare or in a complex, may bond to spectators, and not if one of its ligands is their like. Any other bond to one counts as another species, and so as another step. Whether such a layer would form, or last at a process's temperature, isn't tested here.", "the_layer_alone_in_rev-vdW-DF2": {"copies_by_their_bonds": {"O to 1 Al (×2)": 4}}, "known_errors": ["Against 9 binding energies of H, O and small molecules on Ru, Rh and Ir, derived from measurements, the mean absolute error was 0.33 eV (29% of the mean size) in rev-vdW-DF2, 0.49 (43%) in r²SCAN+rVV10, 0.33 (29%) in optB88-vdW and 0.29 (25%) in RPBE. In rev-vdW-DF2, all of them were too strong. RPBE's error is mostly that of NH₃ and two alkanes, which it binds too weakly or not at all. In rev-vdW-DF2, 7 differences between them of over 0.2 eV (0.61 on average) were 25% off, and 100% had the right sign. So rev-vdW-DF2 missed our pass mark (0.2 eV and 25%, with differences under 50% off and 85% right in sign). Trends between faces are barely tested. No measured case had a halogen, a precursor or a large ligand, or was on Mo or a compound.", "That check is of clean faces. Among spectators only two values were checked, water's binding among O on Ru and CO's barrier to burning among O on Rh (with 0.44 of a layer, against the measured 0.5), and the mean absolute error was 0.18 eV (20% of the mean size) in rev-vdW-DF2, 0.33 (37%) in r²SCAN+rVV10, 0.18 (21%) in optB88-vdW and 0.27 (30%) in RPBE. These are too few for a pass.", "A lower arrangement may exist. A fragment that is no step's reactant has seldom had such a start.", "Of 161 random states and tops on covered faces, a search twice as long from another seed found one lower by over 0.1 eV for 29 (18%), by 1.12 eV at most, and only a higher one for 25. It found one for 1 of the 2 that had none.", "In 14 random cases with no spin in the narrower cells, VASP's r²SCAN+rVV10 gave the saddles' heights over their two ends within 0.008 eV of this program's on average (1.0% of their mean size), and 0.04 eV at worst."], "search": "The learned potential PET-MAD relaxed 70 starts, and then 32 changes to the lowest. Some were set aside, as a spectator broke up (6 starts); it bonded to a spectator (2 starts). Another learned potential relaxed the lowest again. DFT relaxed 4 of the proposed structures.", "reaction": "0.5 H2(g) → H*", "its_energy_eV": {"covered": {"rev-vdW-DF2": -0.4, "r²SCAN+rVV10": -0.56, "optB88-vdW": -0.35, "RPBE": -0.24, "range": "0.32 eV, 83% of their mean size (0.21 eV without RPBE)", "signs": "agree"}, "clean": {"rev-vdW-DF2": -0.31, "r²SCAN+rVV10": -0.45, "optB88-vdW": -0.25, "RPBE": -0.18}}, "rise_from_the_clean_face_eV": {"rev-vdW-DF2": -0.09, "r²SCAN+rVV10": -0.11, "optB88-vdW": -0.1, "RPBE": -0.07, "range": "0.04 eV, of values near zero (0.02 eV without RPBE)", "signs": "agree"}, "in_rev-vdW-DF2": {"bonded": "H to 1 Al and 2 Ni", "bonded_on_the_clean_face": "H to 1 Al and 2 Ni", "bonds_to_the_slab_Å": {"H1–Ni(s)": [1.7, 1.7], "H1–Al(s)": [2.0]}, "bader_charge_e": -0.43, "work_function_eV": {"the_layer_alone": 3.34, "with_it": 3.32}, "wavenumbers_cm-1": "514 965 1100", "to_the_nearest_spectators_Å": ["H1–H(l) 2.59", "H1–O(l) 2.77", "H1–H(l) 3.33"], "structure_Å": "H1 0.00 0.00 0.53; Al(s) 1.06 -1.48 -0.29; Ni(s) 0.93 1.03 -0.46; Ni(s) -1.26 -0.52 -0.48; H(l) -1.08 -0.41 2.85; O(l) -1.28 2.08 1.85; H(l) 2.00 1.93 2.36"}, "notes": ["Some of the clean face's values are from a cell of another width."], "run_times": ["a search for a fragment's layers with the learned potential PET-MAD (224 atoms): 5,037 s on 16 vCPUs (AMD EPYC).", "anneals by molecular dynamics, and relaxations with a learned potential, and not DFT (168 atoms): 86 s on one shared H100.", "relaxations with a learned potential, and not DFT, 2 runs (168 to 169 atoms): 2 to 3 s each on one shared H100.", "rev-vdW-DF2 relaxation of a slab in our DFT code, 9 runs (168 to 169 atoms): 198 to 1,024 s each on 16 vCPUs (AMD EPYC, Intel Xeon).", "rev-vdW-DF2 single point on a slab in our DFT code, with a search for lower electronic states, 7 runs (168 to 169 atoms): 75 to 1,353 s each on 16 vCPUs (AMD EPYC, Intel Xeon).", "a search for a fragment's poses with the learned potential PET-MAD (113 atoms): 78 s on 16 vCPUs (Intel Xeon).", "a search for a fragment's poses among spectators with the learned potential PET-MAD (169 atoms): 1,188 s on 16 vCPUs (Intel Xeon).", "r²SCAN+rVV10 single point on a slab in our DFT code, with a search for lower electronic states, 3 runs (168 to 169 atoms): 243 to 484 s each on 16 vCPUs (AMD EPYC, Intel Xeon).", "optB88-vdW single point on a slab in our DFT code, with a search for lower electronic states, 3 runs (168 to 169 atoms): 132 to 328 s each on 16 vCPUs (AMD EPYC, Intel Xeon).", "RPBE single point on a slab in our DFT code, with a search for lower electronic states, 3 runs (168 to 169 atoms): 62 to 104 s each on 16 vCPUs (AMD EPYC, Intel Xeon).", "rev-vdW-DF2 force constants of an adsorbate by finite differences in our DFT code (169 atoms): 159 s on 16 vCPUs (AMD EPYC)."]}